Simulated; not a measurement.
{"formula": "SrCuAs", "space_group": "P6_3/mmc", "property": "surface energy and band edges", "of": {"face": "(0 0 0 1)", "termination": "half a plane of Sr, with CuAs at 2.14 Å beneath it as cut"}, "method": {"name": "r²SCAN on a slab, with HSE06 for the band edges that are marked so", "program": "dft", "known_error": "In our tests on ten faces, ionisation energies were on average 0.4 eV off in HSE06 and 0.8 in r²SCAN, and up to 1.1 and 1.7 too low (MgO), and seven faces' affinities 0.3 and 0.4 eV off on average, and up to 0.9 and 1.2; the surface energy is untested."}, "notes": ["Those differ slightly, which adds to the error of any difference between the runs, and can by itself fail a check.", "The band edges given are the crystal's own.", "The surface stress is rough: in our test on one face of a metal, it went from 0.8 to 1.9 N/m with the mesh and the thickness.", "The cut leaves half of one plane on each side, and a face that ends in a whole plane can have very different values.", "The cut breaks 19.2 Sr–As (3.26 Å) and 19.2 Sr–Cu (3.26 Å) bonds per nm², for the two new faces together.", "The Sr–Cu pairs were taken for bonds by their distances alone. Here those atoms are at most weakly bonded to each other, so those pairs are better read as contacts.", "The slab is bare and stoichiometric. A learned potential (PET-OMat) chose its cut and starting positions, from which r²SCAN relaxed it, with its middle held. A reconstruction may have been missed."], "caution": "Some of these results are doubtful; see the notes after them.", "values": {"surface_energy_J_per_m2": 1.08, "ionisation_energy_eV": 1.7, "electron_affinity_eV": 1.6, "ionisation_energy_hse06_eV": 1.57, "electron_affinity_hse06_eV": 1.03, "work_function_eV": 1.99, "gap_at_face_eV": 0.0, "tensile_surface_stress_averaged_over_directions_N_per_m": 0.4, "outer_atoms_move_out_from_slab_middle_A": {"Sr": -0.34}}, "structure": {"cell": {"a": 4.248, "c": 8.566}, "sites": [["Sr", "2a", 0, 0, 0], ["Cu", "2c", "1/3", "2/3", 0.25], ["As", "2d", "1/3", "2/3", 0.75]], "relaxed_in": "r²SCAN", "starting_structure": "a calculated one from the Materials Project", "slab": {"atoms": 36, "thickness_A": 25.7, "surface_cell": {"a": 4.25, "b": 7.36, "gamma": 90.0}}}, "ground_state": {"method": "r²SCAN", "program": "dft", "energy_above_hull_meV_per_atom": 0, "magnetic_order": "none"}, "notes_on_the_results": {"notes": ["The ionisation energy lies outside the usual range, so it may be wrong.", "The face has states of its own at the Fermi level. Moments or a larger reconstruction could open a gap and lower the energy.", "In the slab's middle the Fermi level lies 0.3 eV under the crystal's gap. In a thick crystal, charge would pass between the face and the inside and bend the bands, so the ionisation energy and the affinity may be too low by about as much.", "HSE06 was run on a mesh that is coarse for a slab with no gap, so its band edges are less sure.", "HSE06 changes the step in potential across the face by 0.4 eV, far more than usual, so its band edges are less sure.", "The remaining notes are on the crystal's structure and ground state.", "In r²SCAN, a gap as narrow as this crystal's is often half the real one, or less."]}, "run_times": {"this_property": ["The learned potential PET-OMat, first guess at the structure, which DFT may not use (6 atoms): 7 s on 4 vCPUs (Intel Xeon).", "The learned potential PET-OMat, screening and relaxations of candidate slabs, 3 runs (at most 128 atoms): from 24 s (1 face) to 3.0 min (13 faces) on 16 vCPUs, summing to 3.9 min.", "r²SCAN relaxation in a fixed cell, 7 runs (cell with vacuum): from 23 s (24 atoms, 45 k-points, 3 steps) to 76 s (84 atoms, 9 k-points, 4 steps) on 16 vCPUs (AMD EPYC), summing to 5.6 min.", "r²SCAN single point, 8 runs: from 23 s (12 atoms, 832 k-points) to 4.1 min (42 atoms, 78 k-points, cell with vacuum) on 16 vCPUs, summing to 9.9 min.", "r²SCAN single point, 5 runs: from 18 s (6 atoms, 210 k-points) to 93 s (6 atoms, 1,560 k-points) on 4 vCPUs (AMD EPYC), summing to 3.5 min.", "r²SCAN single point with band energies, 2 runs (cell with vacuum): 76 s (42 atoms, 21 k-points, bands at 21 k-points) and 3.2 min (84 atoms, 12 k-points, bands at 17 k-points) on 16 vCPUs (AMD EPYC).", "r²SCAN single point with band energies (6 atoms, 196 k-points, bands at 1 k-point): 8 s on 4 vCPUs (AMD EPYC).", "HSE06 single point with band energies, 2 runs (6 atoms, 196 k-points): 26 s (bands at 1 k-point) and 28 s (bands at 3 k-points) on 16 vCPUs (AMD EPYC).", "HSE06 single point, 2 runs (cell with vacuum): 9.0 min (24 atoms, 15 k-points) and 32 min (30 atoms, 8 k-points) on 16 vCPUs (AMD EPYC).", "HSE06 single point (60 atoms, 4 k-points, cell with vacuum): 3.6 h on 32 vCPUs (AMD EPYC).", "r²SCAN single point, 2 runs (104 k-points, cell with vacuum): 1.9 min (24 atoms) and 2.5 min (36 atoms) on 16 vCPUs (AMD EPYC).", "r²SCAN single point (24 atoms, 15 k-points, cell with vacuum): 67 s on 4 vCPUs (AMD EPYC).", "Together these used 135 vCPU-hours.", "These runs were for 4 cuts of its faces together."]}}